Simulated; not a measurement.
{"formula": "CaGeSi", "space_group": "R3m", "property": "band gap", "method": {"name": "HSE06, without phonons or spin–orbit coupling", "program": "dft", "known_error": "In our tests HSE06 closed several narrow gaps, of up to 0.3 eV, and an optical one of 0.75 eV. A zero can also be false where the real crystal has a lower symmetry."}, "caution": "The crystal's structure or ground state is in some doubt; see the notes after the results.", "structure": {"cell": {"a": 3.9, "c": 15.785}, "sites": [["Ca", "3a", 0, 0, 0], ["Ge", "3a", 0, 0, 0.199], ["Si", "3a", 0, 0, 0.8005]], "relaxed_in": "r²SCAN", "starting_structure": "a calculated one from the Alexandria database"}, "values": {"band_gap_eV": 0.0}, "ground_state": {"method": "r²SCAN", "program": "dft", "energy_above_hull_meV_per_atom": 20, "band_gap_eV": 0.0, "magnetic_order": "none"}, "notes_on_the_results": {"notes": ["The remaining notes are on the crystal's structure and ground state.", "Another structure of this formula, one from OQMD in space group R-3m, lies 11 meV per atom below the crystal."]}, "run_times": {"this_property": ["HSE06 single point with band energies (3 atoms, 196 k-points, bands at 4 k-points): 12 s on 16 vCPUs (AMD EPYC)."]}}